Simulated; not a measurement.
{"formula": "Ti", "space_group": "P6_3/mmc", "property": "the elastic constants, and the bulk, shear and Young's moduli", "method": {"name": "small strains, starting from the crystal as relaxed in LAK", "program": "VASP 6.6.1", "run_in": "LAK", "as_run": ["VASP strained the relaxed crystal, in LAK."], "in_general": "The cell is strained slightly along each independent direction, its atoms are relaxed, and the elastic constants are read from the stresses, in the ground state's own method and magnetic order. The moduli are Hill's means for a dense polycrystal at 0 K. They say how a perfect crystal gives at first, and nothing of when it yields or breaks. Our DFT code, VASP or ABINIT gives the forces and stresses, and our own scripts fit the constants to them. Outside our DFT code they also relax the atoms, and they correct VASP's stress for its cutoff."}, "notes": ["VASP strained the relaxed crystal, in LAK."], "values": {"bulk_modulus_in_GPa": 117, "shear_modulus_in_GPa": 59, "Young's_modulus_in_GPa": 153}, "structure": {"cell": {"a": 2.975, "c": 4.71}, "sites": [["Ti", "2c", "1/3", "2/3", 0.25]], "relaxed_in": "LAK", "starting_structure": "a measured one from the Crystallography Open Database"}, "notes_on_the_results": {"notes": ["Elastic constants in GPa (atoms relaxed under strains of about 2%, x along a and y in the plane of a and b): C₁₁ = 194, C₁₂ = 90.1, C₁₃ = 68.7, C₃₃ = 213, C₄₄ = 61.4.", "A polycrystal, by Hill's mean: bulk modulus 117 GPa, shear modulus 59.4 GPa, Young's modulus 153 GPa, Poisson's ratio 0.28."]}, "run_times": {"this_calculation": ["The learned potential PET-OMat, finite-difference Hessian to precondition DFT's relaxation, 4 runs (2 atoms): 1 to 8 s each on 4 vCPUs (Intel Xeon), summing to 18 s.", "VASP, LAK relaxation in a fixed cell for the elastic constants, 2 runs (2 atoms, 12,393 k-points, 1 step): 56 to 82 s each on 16 vCPUs.", "VASP, LAK relaxation in a fixed cell for the elastic constants, 2 runs (2 atoms, 12,393 k-points): 11 min (4 steps) and 15 min (3 steps) on 32 vCPUs (AMD EPYC).", "Together these used 14 vCPU-hours."]}}